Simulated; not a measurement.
{"formula": "V4Mo3Ir", "space_group": "P4/mmm", "property": "plasma frequency and Fermi velocity", "method": {"name": "r²SCAN", "program": "The DFT code and BoltzTraP2 26.3.1", "known_error": "In our tests on 28 metals, its plasma frequencies missed the measured ones by 13% in the median and were mostly too high, most of all in the magnets Fe and FeSn, at 1.7 and 2.6 times the measured."}, "notes": ["BoltzTraP2 interpolated the bands from 2783 irreducible k-points. The sums over the Fermi surface are at 300 K, without spin–orbit coupling. The plasma frequency is Drude's, unscreened. All electrons are taken to have one mean free path λ, which isn't calculated. Correlations that make electrons heavier are left out."], "values": {"plasma_frequency_eV": 5.14, "rms_fermi_velocity_1e5_m_per_s": 5.12, "resistivity_times_mean_free_path_1e-16_ohm_m2": 10.4, "lowest_plasma_frequency_eV": 5.06, "highest_plasma_frequency_eV": 5.3, "resistivity_times_mean_free_path_along_best_axis_1e-16_ohm_m2": 9.62, "resistivity_times_mean_free_path_along_worst_axis_1e-16_ohm_m2": 10.8}, "structure": {"cell": {"a": 4.3, "c": 6.096}, "sites": [["V", "4i", 0, 0.5, 0.2484], ["Mo", "1a", 0, 0, 0], ["Mo", "1b", 0, 0, 0.5], ["Mo", "1c", 0.5, 0.5, 0], ["Ir", "1d", 0.5, 0.5, 0.5]], "relaxed_in": "r²SCAN", "starting_structure": "a calculated one from the Alexandria database"}, "ground_state": {"method": "r²SCAN", "program": "dft", "energy_above_hull_meV_per_atom": 18, "magnetic_order": "none"}, "notes_on_the_results": {"notes": ["The plasma frequency is 5.06 eV in the ab plane and 5.30 along c, with a root mean square of 5.14. On their own k-mesh, these sums have 0.54 states per eV and atom at the Fermi level.", "The resistivity times λ is 10.8 × 10⁻¹⁶ Ω m² in the ab plane and 9.62 along c, with a harmonic mean of 10.4."]}, "run_times": {"this_property": ["r²SCAN single point with band energies, 2 runs (8 atoms, 392 k-points): 14 s (bands at 75 k-points) and 17 s (bands at 180 k-points) on 4 vCPUs (AMD EPYC).", "r²SCAN single point with band energies, 8 runs (8 atoms, 392 k-points): from 10 s (bands at 320 k-points) to 17 s (bands at 1,391 k-points) on 16 vCPUs (AMD EPYC), summing to 1.7 min.", "BoltzTraP2, band interpolation and Boltzmann transport, 5 runs (8 atoms, 8 bands): from 8 s (75 irreducible k-points) to 74 s (2,783 irreducible k-points) on 4 vCPUs (AMD EPYC), summing to 2.0 min.", "Together these used 37 vCPU-minutes."]}}